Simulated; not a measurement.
{"formula": "MoO3", "space_group": "Pnma", "property": "relaxed structure and ground state", "method": {"name": "r²SCAN", "program": "VASP 6.6.1", "in_general": "The crystal is relaxed with density functional theory in VASP, a plane-wave PAW code, using r²SCAN, a meta-GGA functional, with spin. DFT starts from a learned potential's guess (PET-MAD or PET-OMat) where that lies near the starting structure, and from the starting structure too where the guess goes far. A few collinear magnetic orders are tried wherever a moment survives, and the relaxation keeps the starting symmetry unless such an order lowers it. All this is at 0 K, for perfectly ordered crystals, without zero-point energy, spin–orbit coupling, a Hubbard U or long-range dispersion forces. VASP gives the energies, forces and stresses, and our own optimiser moves the atoms and the cell, with the stress corrected for the finite cutoff."}, "values": {"volume_Å3_per_atom": 13.0, "density_g_per_cm3": 4.6, "formation_energy_eV_per_atom": -2.052, "cohesive_energy_eV_per_atom": 5.56, "band_gap_eV": 2.31, "least_direct_gap_eV": 3.22, "magnetic_order": "none"}, "structure": {"cell": {"a": 14.444, "b": 3.677, "c": 3.917}, "sites": [["Mo", "4c", 0.101, 0.25, 0.0767], ["O", "4c", 0.0862, 0.25, 0.5188], ["O", "4c", 0.2159, 0.25, 0.0329], ["O", "4c", 0.4364, 0.25, 0.4995]], "relaxed_in": "r²SCAN", "starting_structure": "a measured one from the Crystallography Open Database", "before_relaxation": {"space_group": "Pnma", "cell": {"a": 13.86, "b": 3.697, "c": 3.962}, "sites": [["Mo", "4c", 0.1013, 0.25, 0.085], ["O", "4c", 0.0881, 0.25, 0.5211], ["O", "4c", 0.2212, 0.25, 0.0348], ["O", "4c", 0.4361, 0.25, 0.5019]]}}, "measured": ["Measured at an unlisted temperature: a = 13.860 Å, b = 3.697 Å and c = 3.962 Å (Sitepu, Powder Diffraction, 2009; COD 9014987). The relaxed volume is 2.5% larger. In the measured cell, the relaxed fractional coordinates put every atom within 0.08 Å of its measured place."], "notes_on_the_results": {"notes": ["Relaxed MoO₃: space group Pnma, 16 atoms in the primitive cell, 13.00 Å³ per atom, 4.60 g/cm³", "Neighbours: Mo has 6 O (4 at 1.67 to 1.94 and 2 at 2.20 to 2.40 Å) [MoO₆ octahedron, uneven bonds, angles 73 to 105°]. O1 has 2 Mo at 1.75 and 2.20 Å (167° apart). O2 has 1 Mo at 1.67 Å. O3 has 3 Mo (2 at 1.94 and 1 at 2.40 Å, the nearest two 143° apart). The shortest Mo–Mo distance is 3.50 Å.", "The strongest bonds, judged by their lengths, form layers, and the shortest contact between those is O–O at 2.86 Å.", "Formation energy: −2.052 eV per atom, from bcc Mo (space group Im-3m) and O₂ molecules.", "Cohesive energy: 5.56 eV per atom, from free atoms. The elements' own are Mo 5.61, O 2.81.", "Magnetism: no moments survive from a start with parallel spins.", "Band gap (r²SCAN): 2.31 eV, indirect, from the zone-boundary point k = (0, 0.5, 0.5) to Γ. The least direct gap is 3.22 eV, at Γ. Here k is in the reciprocal axes of the conventional cell."]}, "run_times": {"this_calculation": ["VASP, r²SCAN single point (16 atoms, 24 k-points, spin-polarised, light settings): 3.8 min on 4 vCPUs (AMD EPYC).", "The learned potential PET-OMat, finite-difference Hessian to precondition DFT's relaxation, 2 runs (16 atoms): 7 to 9 s each on 4 vCPUs (AMD EPYC).", "VASP, r²SCAN relaxation (16 atoms, 24 k-points, 4 steps): 8.3 min on 4 vCPUs (AMD EPYC).", "VASP, r²SCAN relaxation (16 atoms, 98 k-points, 3 steps): 4.7 min on 16 vCPUs (Intel Xeon).", "VASP, r²SCAN single point with band energies (16 atoms, 50 k-points, bands at 74 k-points): 2.5 min on 16 vCPUs (AMD EPYC).", "Together these used 2.8 vCPU-hours."]}}